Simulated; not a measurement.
{"formula": "MgFeO(PO4)", "space_group": "Cc", "property": "magnetic ordering temperature, exchange couplings and magnons", "method": {"name": "r²SCAN+U (U = 2.5 eV on Fe) fit to collinear orders' energies, with a classical Monte Carlo", "program": "The DFT code and UppASD 6.0.2", "known_error": "On oxides and fluorides with a U it was mostly too low, and came within a quarter of the measured ordering temperature for 7 of 9 in our first test but only 1 of 11 in a second, where it gave 0.1 to 2 times the measured one, and it was far too high for a ferromagnetic iodide."}, "notes": ["The couplings are from the energies of collinear orders, with the relaxed crystal held. 19 runs were made, in cells of up to 32 atoms. The k-meshes have 30 to 63 points.", "The magnons are from linear spin-wave theory without anisotropy.", "The Curie–Weiss temperature is much rougher than an ordering temperature, and can have the wrong sign where couplings compete.", "A coupling's neighbours are the number of such pairs that an atom of its first site has, on average.", "With the same couplings, quantum spins S would have mean-field and Curie–Weiss temperatures (S + 1)/S times as large as these classical ones.", "With a U the couplings and magnons may still be too strong. Classical spins order too low, which can hide that in the temperature.", "The remaining notes are on the crystal's structure and ground state.", "In our tests on oxides, the gap in r²SCAN with a U missed measured ones by 0.5 eV on average, and was about as often too wide as too narrow.", "r²SCAN+U can choose the wrong magnetic order, or give one to a crystal that really has none."], "caution": "Some of these results are doubtful; see the notes after them.", "structure": {"cell": {"a": 6.859, "b": 8.124, "c": 6.893, "beta": 113.28}, "sites": [["Mg", "4a", 0, 0.1796, 0], ["Fe", "4a", 0.0698, 0.4864, 0.8047], ["P", "4a", 0.0883, 0.1493, 0.5615], ["O", "4a", 0.0236, 0.2422, 0.7218], ["O", "4a", 0.0738, 0.411, 0.0643], ["O", "4a", 0.1851, 0.2727, 0.4552], ["O", "4a", 0.2375, 0.0049, 0.672], ["O", "4a", 0.3972, 0.4419, 0.8966]], "relaxed_in": "r²SCAN+U (U = 2.5 eV on Fe)", "starting_structure": "a calculated one from the Alexandria database"}, "values": {"neel_temperature_K": 120, "mean_field_temperature_K": 500, "curie_weiss_temperature_K": -520, "model_keeps_the_order": true, "magnon_bandwidth_meV": 51, "fastest_magnon_speed_km_per_s": 26, "slowest_magnon_speed_km_per_s": 3.2, "mean_spins_with_what_they_induce_μB": {"Fe": 5.0}, "chief_couplings": [{"pair": "Fe–Fe", "distance_Å": 3.45, "neighbours": 2, "spins": "opposed", "J_meV": -63.4}, {"pair": "Fe–Fe", "distance_Å": 5.32, "neighbours": 2, "spins": "opposed", "J_meV": -0.9}, {"pair": "Fe–Fe", "distance_Å": 5.32, "neighbours": 2, "spins": "opposed", "J_meV": -0.21}, {"pair": "Fe–Fe", "distance_Å": 5.39, "neighbours": 2, "spins": "parallel", "J_meV": -0.19}, {"pair": "Fe–Fe", "distance_Å": 5.71, "neighbours": 2, "spins": "parallel", "J_meV": -0.27}, {"pair": "Fe–Fe", "distance_Å": 6.35, "neighbours": 2, "spins": "opposed", "J_meV": -1.5}, {"pair": "Fe–Fe", "distance_Å": 6.89, "neighbours": 2, "spins": "parallel", "J_meV": -0.8}]}, "ground_state": {"method": "r²SCAN+U", "program": "dft", "energy_above_hull_meV_per_atom": 67, "magnetic_order": "antiferromagnetic"}, "notes_on_the_results": {"notes": ["They are fitted to E = −Σ J e·e over pairs of unit vectors, so a positive J favours parallel spins. There are 8 couplings, out to 6.9 Å, which take in those of longer bonds. Of the couplings, 1 is too small to tell from none, and taken as none. The fit misses the energies by 0.09 meV per spin, where those energies span 130 meV per spin.", "All of one atom's couplings add up to: Fe +129 meV. In such a sum each counts as positive where it favours this order. In the model, parallel spins lie 132 meV per spin above this order, with the structure held.", "In the model this order is stable against every small turn, so no spiral, canting or other order lies lower.", "In one direction its order has next to no stiffness, since its layers or chains are hardly coupled or since couplings cancel, and a lone layer or chain of such spins never quite orders. So the Monte Carlo's figure is only an estimate: the temperature at which the order spreads across the finite sample that was simulated, or across one of its layers. Whether and where the real crystal orders would depend on its anisotropy and on quantum fluctuations, which are left out."]}, "run_times": {"this_property": ["r²SCAN+U single point, 18 runs (spin-polarised): from 11 s (16 atoms, 63 k-points) to 23 s (32 atoms, 30 k-points) on 16 vCPUs (AMD EPYC), summing to 5.1 min.", "r²SCAN+U single point (16 atoms, 63 k-points, spin-polarised): 25 s on 4 vCPUs (AMD EPYC).", "UppASD, classical Heisenberg Monte Carlo temperature scan with the model's ground state and spin waves (4 spins and 28 couplings per cell, supercells of some thousands of spins): 39 s on 16 vCPUs (AMD EPYC).", "Together these used 94 vCPU-minutes."]}}